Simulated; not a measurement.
{"series": "on bare Ge(100), with buckled dimers (p(2×2)): AlMe₃ monomer loses one Me after another, the first as it arrives from the gas", "what_changes": "the number of ligands already lost", "about": "These values are gathered from the members' own records, and the series may have further members that aren't given here. A pair of members is compared in the methods that have both. The methods disagree on it if two put it in opposite orders, each by more than any stated margin, and it's otherwise too close to tell if one is within that margin. Signs are counted likewise. A percentage is null where the mean size is within the margin. Agreement between methods doesn't show that they're right.", "quantities": [{"quantity": "the reaction energy, in eV", "methods_and_checks": [{"for": ["0"], "about": "Plane-wave PAW DFT on slabs in the DFT code, with no zero-point terms. A learned potential proposed the structures, r²SCAN+rVV10 converged them, and any other method is a single point on those. This sort of step missed our check against measurements. Against 2 measured activation energies of water's and methanol's sticking on Si(001), with zero-point terms added, r²SCAN+rVV10 was off by 0.45 eV on average (123% of their mean size), and too low in each. On the same structures the error was 0.27 eV (74%) in HSE06-D3(BJ), 0.33 eV (92%) in rev-vdW-DF2, 0.15 eV (40%) in RPBE. An apparent activation energy of sticking is only a rough measure of the saddle's energy from the gas. No precursor was checked. RPBE has no dispersion term, so can put a state that dispersion binds, as it does a large adsorbed molecule, far too high. The methods' agreement is therefore also counted without it."}, {"for": ["1"], "about": "Plane-wave PAW DFT on slabs in the DFT code, with no zero-point terms. A learned potential proposed the structures, r²SCAN+rVV10 converged them, and any other method is a single point on those. This sort of step hasn't been checked against measurements. Where 17 of our saddles' energies from the gas were set against experiments, mostly for small molecules on silicon and metals, r²SCAN+rVV10 was off by 0.38 eV on average (70% of their mean size), and too low in 16. On the same structures the error was 0.30 eV (55%) in rev-vdW-DF2, 0.28 eV (51%) in RPBE. RPBE has no dispersion term, so can put a state that dispersion binds, as it does a large adsorbed molecule, far too high. The methods' agreement is therefore also counted without it."}], "members": [{"member": "0", "note": "Its own record lists a doubt. ", "r²SCAN+rVV10": -2.02, "HSE06-D3(BJ)": -2.07, "rev-vdW-DF2": -1.59, "RPBE": -0.87}, {"member": "1", "r²SCAN+rVV10": -0.58, "HSE06-D3(BJ)": -0.6, "rev-vdW-DF2": -0.38, "RPBE": -0.3}], "agreement": {"margin": 0.03, "all methods but RPBE": {"on_each_member's_sign": {"agree": 2, "disagree": 0}, "on_each_pair's_order": {"agree": 1, "disagree": 0}}, "all methods": {"on_each_member's_sign": {"agree": 2, "disagree": 0}, "on_each_pair's_order": {"agree": 1, "disagree": 0}}, "HSE06-D3(BJ) against r²SCAN+rVV10": {"on_each_member's_sign": {"agree": 2, "disagree": 0}, "on_each_pair's_order": {"agree": 1, "disagree": 0}, "mean_difference": -0.035, "mean_absolute_difference_as_percent_of_the_mean_size": 2.7, "mean_absolute_difference_in_changes_between_members_as_percent_of_their_mean_size": 2.1}, "rev-vdW-DF2 against r²SCAN+rVV10": {"on_each_member's_sign": {"agree": 2, "disagree": 0}, "on_each_pair's_order": {"agree": 1, "disagree": 0}, "mean_difference": 0.315, "mean_absolute_difference_as_percent_of_the_mean_size": 24.2, "mean_absolute_difference_in_changes_between_members_as_percent_of_their_mean_size": 16.0}, "RPBE against r²SCAN+rVV10": {"on_each_member's_sign": {"agree": 2, "disagree": 0}, "on_each_pair's_order": {"agree": 1, "disagree": 0}, "mean_difference": 0.715, "mean_absolute_difference_as_percent_of_the_mean_size": 55.0, "mean_absolute_difference_in_changes_between_members_as_percent_of_their_mean_size": 60.4}}}]}